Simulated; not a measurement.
{"formula": "LaMnCuSi2", "space_group": "I-4m2", "property": "Bader charges", "method": {"name": "r²SCAN, with Bader's analysis of the density", "program": "our DFT code", "known_error": "In our tests on over 100 crystals, our DFT code's and VASP's mean charges of an element differed by 0.01 e in the median, and by about 0.3 e at most, in perchlorates, where our DFT code's match a calculation with all the electrons."}, "notes": ["A Bader charge is not an oxidation state: in a salt it's usually smaller, and in an alloy it also counts how the atoms share the space.", "Our own script averages the atoms' charges, and gives any maximum of the density on a bond between two like atoms of a non-metal or metalloid to those atoms.", "Electrons between the atoms, as in an electride, count as an atom's unless the density has a maximum there.", "The remaining notes are on the crystal's structure and ground state.", "r²SCAN can give a metal moments that are too large, or that the real one lacks, and can choose the wrong order."], "structure": {"cell": {"a": 4.176, "c": 10.239}, "sites": [["La", "2a", 0, 0, 0], ["Mn", "2c", 0, 0.5, 0.25], ["Cu", "2d", 0, 0.5, 0.75], ["Si", "4e", 0, 0, 0.3796]], "relaxed_in": "r²SCAN", "starting_structure": "a calculated one from the Open Quantum Materials Database"}, "values": {"mean_charges_e": {"La": 1.48, "Mn": 0.43, "Cu": -0.29, "Si": -0.81}, "mean_basin_volumes_Å3": {"La": 21.0, "Mn": 13.6, "Cu": 14.9, "Si": 19.9}}, "ground_state": {"method": "r²SCAN", "program": "our DFT code", "energy_above_hull_meV_per_atom": 22, "magnetic_order": "ferromagnetic"}, "run_times": {"this_property": ["Our DFT code, r²SCAN single point with Bader charges (5 atoms, 972 k-points, spin-polarised): 63 s on 4 vCPUs (AMD EPYC)."]}}